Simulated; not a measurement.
{"formula": "Ca6Mg5Al", "space_group": "Immm", "property": "plasma frequency and Fermi velocity", "method": {"name": "r²SCAN", "program": "The DFT code and BoltzTraP2 26.3.1", "known_error": "In our tests on 28 metals, its plasma frequencies missed the measured ones by 13% in the median and were mostly too high, most of all in the magnets Fe and FeSn, at 1.7 and 2.6 times the measured."}, "notes": ["BoltzTraP2 interpolated the bands from 5117 irreducible k-points. The sums over the Fermi surface are at 300 K, without spin–orbit coupling. The plasma frequency is Drude's, unscreened. All electrons are taken to have one mean free path λ, which isn't calculated. Correlations that make electrons heavier are left out."], "structure": {"cell": {"a": 5.534, "b": 7.861, "c": 16.649}, "sites": [["Ca", "4g", 0, 0.2631, 0], ["Ca", "8l", 0, 0.2431, 0.3387], ["Mg", "2b", 0, 0.5, 0.5], ["Mg", "4i", 0, 0, 0.1662], ["Mg", "4j", 0.5, 0, 0.3259], ["Al", "2c", 0.5, 0.5, 0]], "relaxed_in": "r²SCAN", "starting_structure": "a calculated one from the Alexandria database"}, "values": {"plasma_frequency_eV": 4.39, "rms_fermi_velocity_1e5_m_per_s": 5.77, "resistivity_times_mean_free_path_1e-16_ohm_m2": 15.7, "lowest_plasma_frequency_eV": 4.15, "highest_plasma_frequency_eV": 4.51, "resistivity_times_mean_free_path_along_best_axis_1e-16_ohm_m2": 15.3, "resistivity_times_mean_free_path_along_worst_axis_1e-16_ohm_m2": 16.1}, "ground_state": {"method": "r²SCAN", "program": "dft", "energy_above_hull_meV_per_atom": 32, "magnetic_order": "none"}, "notes_on_the_results": {"notes": ["The plasma frequency is 4.51 eV along a, 4.50 along c and 4.15 along b, with a root mean square of 4.39. On their own k-mesh, these sums have 0.67 states per eV and atom at the Fermi level.", "The resistivity times λ is 15.3 × 10⁻¹⁶ Ω m² along a, 15.8 along c and 16.1 along b, with a harmonic mean of 15.7."]}, "run_times": {"this_property": ["r²SCAN single point with band energies, 13 runs (12 atoms, 135 k-points): from 8 s (bands at 42 k-points) to 59 s (bands at 1,734 k-points) on 16 vCPUs (AMD EPYC), summing to 6.2 min.", "BoltzTraP2, band interpolation and Boltzmann transport, 5 runs (12 atoms, 8 bands): from 5 s (42 irreducible k-points) to 22 s (1,734 irreducible k-points) on 4 vCPUs (AMD EPYC), summing to 47 s.", "BoltzTraP2, band interpolation and Boltzmann transport (12 atoms, 8 bands, 5,117 irreducible k-points): 73 s on 32 vCPUs (Intel Xeon).", "Together these used 2.4 vCPU-hours."]}}